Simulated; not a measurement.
{"film": "amorphous In–Ta oxide (In:Ta = 5:1)", "defect": "one added H", "series": "Added H atoms in amorphous In–Ta oxide (In:Ta = 5:1), from site to site", "method": "Plane-wave PAW DFT in our DFT code, at the one k-point (¼, ¼, ¼) and at the film's own fixed lattice. r²SCAN found the structures, with the middle of a smooth cutoff at 330 eV in the searches and then at 540 eV. HSE06, DD-PBE0 and HISS are single points at those structures, at 510 eV. DD-PBE0 has 1/ε∞ = 0.243 of exact exchange, by the film's calculated ε∞, and HISS is a double range-separated hybrid. An even number of electrons was relaxed without spin, and then tested for a lower magnetic state in r²SCAN, but in the hybrids' single points only at saddles with a narrow gap, and where Ta has about a fifth or more of r²SCAN's highest filled level. \"HSE06, relaxed\" is no single point, but has each structure converged again in HSE06. At each charge DFT relaxed starting structures about the site, and for a full shell that stayed there a learned potential proposed more. The lowest form at the site was taken, which needn't be the lowest in the cell. Where hops were searched, it then settled, step by step, into any lower minimum that it reaches with its electrons kept, either over less than 0.2 eV or, if that minimum is no hop away, by a way no higher than its lowest hop. Values are for the settled form unless they say otherwise. No search was made for single electrons on one or two Ta ions, which r²SCAN may not hold. H was searched throughout one sphere, of radius 3.5 Å about an O, so its forms lie at different places. At +1 it's a hydroxyl. At −1 it was searched as H⁻ on metal, and separately as a hydroxyl beside two electrons that metals trap within 4.2 Å of the H, and a level takes the lower of those in each method unless it says otherwise. That second search mostly began by drawing two metals together as the O between them made way, or by making room for a lone pair on any Sn, Sb or Ge. It had no learned potential, hops or settling, so how fast its form arises is unknown, and charge 0 wasn't started from it. A hop moves an O or H by over 1.5 Å to another site, or changes what an H is bonded to. It keeps any trapped electrons at every minimum and saddle on its way, and in r²SCAN has a barrier back of at least 0.15 eV. Its barrier is r²SCAN's highest saddle over the start, with no zero-point energy or correction for images. Where it has several, those within 0.1 eV of that one were tested too, and some lower ones, as where its prefactor is large. Its rate adds the waiting time over any of them that lengthens the wait by a quarter or more in some method. An untested one may still be the slowest. A rate is along that one way, and counts no time in any minimum but the start. A hop's end may fall further. A single hop may be undone, so these aren't the activation energies of diffusion. Climbing-image nudged elastic bands (NEBs) ran towards the likeliest neighbouring minima. A saddle was sought at each hump, and any that converged was relaxed down both sides, until saddles, or NEBs with no hump, joined the two ends, or a few rounds had run. The lowest hops found are given, with each sort of end in turn. Rates are from harmonic transition-state theory with quantum modes and no thermal expansion, times Skodje and Truhlar's tunnelling factor for a parabolic barrier. A prefactor is one saddle's rate divided by exp(−barrier/kT), so it includes the zero-point energy, which the barrier leaves out. Every method's rate has r²SCAN's prefactor, in which any other mode within 15 cm⁻¹ of zero counts as 15. The modes are the whole cell's, at the lower cutoff. Structures and charges are r²SCAN's. A metal counts as bonded to O and to H within 2.65 and 2.45 Å for In and 2.6 and 2.3 Å for Ta. A bond to O is broken or made if it passes that by 0.15 Å on both sides. Coordinates are in Å from the O, the vacant site, the H or the middle of two H.", "film's_making": "The film is modelled by 6 cubic and periodic cells of 160 atoms, with no surface and no hydrogen of their own. They're fully oxidised (In at +3, Ta at +5), so no cation dopes them, and they have no carriers. A learned potential cooled each from a melt, at 30 K/ps from 1,900 to 700 K, at no pressure. Its cations began mixed at random, and cells so small can't show whether they would separate. r²SCAN relaxed the cells to zero pressure, though a cube keeps a shear stress, mostly of 1 to 2 GPa, and aged them: it put a vacancy (neutral, and +2) or a proton at each O, or a hydride beside each metal atom, relaxed, undid that and relaxed again, and kept forms that were over 0.04 eV lower with no O–O or metal–metal bond. A wider search can still find lower ones. A sputtered or ALD film isn't made so, and its structure may differ.", "known_errors": "A random sample of defects was repeated, across some tens of amorphous oxides of In or Sn with various other cations. At the same structures, 55 r²SCAN barriers differed in VASP by 0.04 eV (root mean square; 5% of their mean). Against the RPA at the same structures, 227 barriers differed by 14% of their mean in r²SCAN, 8% in HSE06, 7% in DD-PBE0 and 18% in HISS (root mean squares). On average r²SCAN's were 7% lower, and HISS's 7% higher. The following tests are of the same methods in amorphous In–Ga–Zn oxides, and not in this film. At 34 sites r²SCAN's search was repeated with twice the effort and another seed. Of their 50 lowest barriers, 37 stayed within 0.05 eV. The rest moved by a median of 24%, and three several-fold, mostly as the defect began in another form. At the full cutoff and with opposite finite differences, 12 hops' r²SCAN prefactors moved by 0.08 of a decade (root mean square; 20%), but the harmonic approximation itself wasn't tested. Converged again in cells eight times as large, in r²SCAN at the lower cutoff, 61 barriers moved by 0.10 eV (root mean square; 12% of their mean), and most where the defect rearranges the film widely. Nine more had saddles whose filled level lay over r²SCAN's conduction edge or within 0.3 eV of it, and at least four of those ionised. Even with their electrons kept at the defect, the nine fell by 25% on average (17% in HSE06 at those structures), and two by over 75%. ", "lab_check": "Nothing that this method gives for defects in this film has been checked against measurements. Against six measured amorphous oxides with Sn or Mg, HSE06's gaps were on average 31% too narrow, and HISS's and DD-PBE0's 12 and 15% off (root mean squares). What follows is of the same method in oxides of In, Ga and Zn alone. We found no measurement of single hops in a film, or of H⁻'s, so only H⁺'s long-range diffusion was tested. For H⁺ in crystalline In₂O₃, HSE06's diffusivity at 450 °C was 6 times the measured one, within our bar of 30 times, but its activation energy was 44% (0.21 eV) too high, which misses our bar of 25%. In amorphous InGaZnO₄, HSE06's diffusivity (a geometric mean of eight cells) was off from four measured ones by a factor of 12 (from the logarithms' root mean square), within the bar of 30, being about 12 times too low at 100 °C and 19 times too high at 400. Its activation energy was 54% (0.44 eV) over the slope through those four, which misses the bar of 25%, and the other methods' were 46 to 68% over. The search was widened after the first comparison, in which HSE06 had a factor of 14 and 61%. The four are from one study, by way of a later paper's figure, of films rich in H whose ratio we took to be 1:1:1, and don't lie on one line: deuterium's slope up to 200 °C is 0.89 eV, and H's from 300 °C is 1.29. In crystalline ZnO, where we set no bar as measured slopes disagree, HSE06's diffusivity at 300 °C was about 85 times two measured ones, which traps may lower. Models of films' anneals and transistors' drift that were built on like calculations have missed their tests against measurements.", "cell": {"atoms": "In50 Ta10 O100", "side_Å": 12.79, "film's_density_g/cm³": 7.25}, "site": "cell 1, site 69, an O that was chosen at random, apart from its cell's others, but its defect then led to a lower form of the cell, in which it needn't be a typical one", "charges": [{"charge": "+1", "start": {"hydrogen_is": "a hydroxyl", "hydrogen": [{"nearest_O_Å": 0.968, "next_O_Å": 2.11, "between_those_O_Å": 2.68, "nearest_O's_metals": "In at 2.24 Å (6 O), In at 2.30 Å (5 O), In at 2.31 Å (6 O)", "Bader_charge_e": 0.57}]}, "search": "14 relaxations at neighbouring places, 23 NEBs and 24 saddles", "hops": [{"hop": "the proton moves to another O", "saddles_on_the_way": 2, "H_moves_Å": [3.24], "film's_change": {"furthest_move": "In by 0.65 Å", "move_over_0.5_Å": "2 In", "bonds_broken": "2 In–O", "bonds_made": "1 In–O"}, "saddle": {"its_unstable_mode_moves_most": "H", "hydrogen": [{"nearest_O_Å": 1.205, "next_O_Å": 1.23, "between_those_O_Å": 2.4, "nearest_O's_metals": "In at 2.11 Å (5 O), In at 2.12 Å (4 O), In at 2.14 Å (6 O)", "Bader_charge_e": 0.61}], "atoms_within_3.5_Å_of_the_moving_H_xyz": "H 0.00 0.00 0.00; O -0.86 0.71 0.45; O 0.63 -0.68 -0.82; In -1.49 0.41 -1.58; In 0.29 -2.45 0.29; O 0.36 1.62 -2.02; In 2.21 1.22 -1.05; O -1.14 -1.83 1.81; In -0.18 2.63 1.03; In -2.13 -0.02 1.97; O 1.88 -1.77 1.45; O 0.49 1.55 2.75; O -3.15 -0.46 -0.59; In 0.93 -1.30 -2.93; O -1.40 -2.87 -0.98; O 1.80 2.84 0.40; O -1.04 -0.71 -3.22", "imaginary_wavenumber_cm⁻¹": 916}, "end": {"hydrogen_is": "a hydroxyl", "hydrogen": [{"nearest_O_Å": 0.973, "next_O_Å": 2.11, "between_those_O_Å": 2.69, "nearest_O's_metals": "In at 2.12 Å (6 O), In at 2.13 Å (5 O), In at 2.48 Å (6 O)", "Bader_charge_e": 0.59}]}, "end_over_the_start_eV": {"r²SCAN": 0.49, "HSE06": 0.47, "DD-PBE0": 0.47, "HISS": 0.48, "HSE06, relaxed": 0.41}, "barrier_eV": {"r²SCAN": 0.84, "HSE06": 0.84, "DD-PBE0": 0.85, "HISS": 0.88, "HSE06, relaxed": 0.85}, "barrier's_range_across_methods": {"eV": 0.04, "percent_of_their_mean": 5}, "zero-point_change_eV": -0.12, "other_saddles_that_slow_it": [{"over_r²SCAN's_highest_eV": {"r²SCAN": -0.23, "HSE06": -0.13, "DD-PBE0": -0.14, "HISS": -0.02}, "imaginary_wavenumber_cm⁻¹": 640, "zero-point_change_eV": -0.13, "prefactor_THz": {"100 °C": 390.0, "250 °C": 150.0, "400 °C": 89.0}}], "rates": {"100 °C": {"prefactor_THz": 1100.0, "log10_of_the_rate_per_second": {"r²SCAN": 3.7, "HSE06": 3.7, "DD-PBE0": 3.6, "HISS": 2.7, "HSE06, relaxed": 3.6}, "range_in_decades": 1.0, "H's_rate_over_D's": 2.9}, "250 °C": {"prefactor_THz": 410.0, "log10_of_the_rate_per_second": {"r²SCAN": 6.5, "HSE06": 6.4, "DD-PBE0": 6.4, "HISS": 5.6, "HSE06, relaxed": 6.4}, "range_in_decades": 0.9, "H's_rate_over_D's": 2.3}, "400 °C": {"prefactor_THz": 240.0, "log10_of_the_rate_per_second": {"r²SCAN": 8.1, "HSE06": 8.0, "DD-PBE0": 7.9, "HISS": 7.3, "HSE06, relaxed": 7.9}, "range_in_decades": 0.8, "H's_rate_over_D's": 2.1}}, "notes": ["Its rates, and H's over D's (in r²SCAN), count the other saddle given too, while the barrier and the prefactor beside them are those of r²SCAN's highest alone. A height over it is from single points at both saddles, as the search left them, with spin tested only at a narrow gap. Relaxed HSE06 takes HSE06's."]}, {"hop": "the proton moves to another O", "saddles_on_the_way": 1, "H_moves_Å": [1.78], "film's_change": {"furthest_move": "O by 0.63 Å", "move_over_0.5_Å": "1 O", "bonds_broken": "1 In–O"}, "saddle": {"its_unstable_mode_moves_most": "H", "hydrogen": [{"nearest_O_Å": 1.202, "next_O_Å": 1.27, "between_those_O_Å": 2.43, "nearest_O's_metals": "In at 2.14 Å (5 O), In at 2.24 Å (6 O), In at 2.63 Å (7 O)", "Bader_charge_e": 0.58}], "atoms_within_3.5_Å_of_the_moving_H_xyz": "H 0.00 0.00 0.00; O -1.05 -0.35 0.47; O 0.91 0.79 -0.40; In -0.62 1.77 1.05; In -1.85 -0.76 -1.48; O -0.55 0.16 -2.73; In 1.81 -2.13 0.16; O 1.16 -1.63 2.06; In 0.21 1.94 -2.14; O 1.16 1.59 2.21; O -1.34 2.56 -0.84; O -0.80 -2.55 -1.54; In 2.71 1.28 0.73; In -0.89 -2.45 2.04", "imaginary_wavenumber_cm⁻¹": 1069}, "end": {"hydrogen_is": "a hydroxyl", "hydrogen": [{"nearest_O_Å": 0.99, "next_O_Å": 1.82, "between_those_O_Å": 2.66, "nearest_O's_metals": "In at 2.19 Å (5 O), In at 2.33 Å (6 O)", "Bader_charge_e": 0.57}]}, "end_over_the_start_eV": {"r²SCAN": 0.72, "HSE06": 0.68, "DD-PBE0": 0.68, "HISS": 0.67, "HSE06, relaxed": 0.68}, "barrier_eV": {"r²SCAN": 0.87, "HSE06": 0.83, "DD-PBE0": 0.84, "HISS": 0.85, "HSE06, relaxed": 0.84}, "barrier's_range_across_methods": {"eV": 0.04, "percent_of_their_mean": 5}, "zero-point_change_eV": -0.1, "rates": {"100 °C": {"prefactor_THz": 430.0, "log10_of_the_rate_per_second": {"r²SCAN": 2.8, "HSE06": 3.4, "DD-PBE0": 3.3, "HISS": 3.1, "HSE06, relaxed": 3.3}, "range_in_decades": 0.5, "H's_rate_over_D's": 3.5}, "250 °C": {"prefactor_THz": 160.0, "log10_of_the_rate_per_second": {"r²SCAN": 5.8, "HSE06": 6.2, "DD-PBE0": 6.1, "HISS": 6.0, "HSE06, relaxed": 6.1}, "range_in_decades": 0.4, "H's_rate_over_D's": 2.7}, "400 °C": {"prefactor_THz": 90.0, "log10_of_the_rate_per_second": {"r²SCAN": 7.4, "HSE06": 7.7, "DD-PBE0": 7.7, "HISS": 7.6, "HSE06, relaxed": 7.7}, "range_in_decades": 0.3, "H's_rate_over_D's": 2.3}}}, {"hop": "the proton moves to another O", "saddles_on_the_way": 1, "H_moves_Å": [2.76], "film's_change": {"furthest_move": "O by 0.58 Å", "move_over_0.5_Å": "1 O"}, "saddle": {"its_unstable_mode_moves_most": "H", "hydrogen": [{"nearest_O_Å": 1.1, "next_O_Å": 1.37, "between_those_O_Å": 2.42, "nearest_O's_metals": "In at 2.13 Å (6 O), In at 2.17 Å (5 O), In at 2.42 Å (6 O)", "Bader_charge_e": 0.58}], "atoms_within_3.5_Å_of_the_moving_H_xyz": "H 0.00 0.00 0.00; O 0.01 0.57 0.94; O 0.13 -0.19 -1.35; In 1.98 0.70 -0.45; In -1.85 1.13 -0.03; O 0.11 -2.35 0.96; In -0.14 -0.80 2.56; In 0.81 -2.37 -0.99; O -2.90 -0.64 -0.36; O 2.62 -1.30 -0.67; O 1.46 2.64 -1.18; O -1.24 3.21 0.15", "imaginary_wavenumber_cm⁻¹": 329}, "end": {"hydrogen_is": "a hydroxyl", "hydrogen": [{"nearest_O_Å": 0.986, "next_O_Å": 1.83, "between_those_O_Å": 2.67, "nearest_O's_metals": "In at 2.13 Å (6 O), In at 2.25 Å (6 O), In at 2.38 Å (6 O)", "Bader_charge_e": 0.58}]}, "end_over_the_start_eV": {"r²SCAN": 0.9, "HSE06": 0.82, "DD-PBE0": 0.82, "HISS": 0.76, "HSE06, relaxed": 0.8}, "barrier_eV": {"r²SCAN": 1.21, "HSE06": 1.13, "DD-PBE0": 1.14, "HISS": 1.14, "HSE06, relaxed": 1.1}, "barrier's_range_across_methods": {"eV": 0.11, "percent_of_their_mean": 9}, "zero-point_change_eV": -0.07, "rates": {"100 °C": {"prefactor_THz": 220.0, "log10_of_the_rate_per_second": {"r²SCAN": -2.0, "HSE06": -0.9, "DD-PBE0": -1.1, "HISS": -1.1, "HSE06, relaxed": -0.6}, "range_in_decades": 1.5, "H's_rate_over_D's": 2.3}, "250 °C": {"prefactor_THz": 120.0, "log10_of_the_rate_per_second": {"r²SCAN": 2.4, "HSE06": 3.2, "DD-PBE0": 3.1, "HISS": 3.1, "HSE06, relaxed": 3.4}, "range_in_decades": 1.0, "H's_rate_over_D's": 1.9}, "400 °C": {"prefactor_THz": 81.0, "log10_of_the_rate_per_second": {"r²SCAN": 4.8, "HSE06": 5.4, "DD-PBE0": 5.4, "HISS": 5.4, "HSE06, relaxed": 5.6}, "range_in_decades": 0.8, "H's_rate_over_D's": 1.7}}}]}, {"charge": "−1", "start": {"hydrogen_is": "H on metal", "hydrogen": [{"nearest_O_Å": 2.288, "its_metals": "In at 1.71 Å (4 O)", "Bader_charge_e": -0.34}]}, "search": "22 relaxations at neighbouring places, 12 NEBs and 19 saddles", "ionising": "It can give electrons to the conduction band, as it becomes a hydroxyl. In r²SCAN the lowest such way found has its top 0.59 eV over the start. That is only an upper bound, and has no rate, since the band lies well over its true edge at this k-point. That way is lower than any hop that was found at this charge, so in r²SCAN it would probably ionise first.", "hops": [{"hop": "from H on metal to a hydroxyl", "saddles_on_the_way": 1, "H_moves_Å": [2.25], "film's_change": {"furthest_move": "O by 0.78 Å", "move_over_0.5_Å": "2 O and 1 In", "bonds_broken": "3 In–O", "bonds_made": "3 In–O"}, "saddle": {"its_unstable_mode_moves_most": "H", "hydrogen": [{"nearest_O_Å": 1.484, "its_metals": "In at 1.86 Å (4 O)", "Bader_charge_e": 0.03}], "atoms_within_3.5_Å_of_the_moving_H_xyz": "H 0.00 0.00 0.00; O -0.09 -1.40 0.49; In 0.30 0.57 -1.74; O 2.11 -0.72 -0.92; O -1.21 -0.96 -2.07; O -1.13 1.41 1.89; In -0.38 -0.97 2.44; In 2.52 0.29 0.81; O -2.79 0.71 -0.43; In -1.64 -2.35 -0.61; O 1.40 0.13 2.65; In -1.88 2.45 0.07; In 1.69 -2.78 -0.19; O 2.12 2.40 1.12; O -0.15 3.40 -0.45", "imaginary_wavenumber_cm⁻¹": 1228}, "end": {"hydrogen_is": "a hydroxyl", "hydrogen": [{"nearest_O_Å": 0.975, "next_O_Å": 2.21, "between_those_O_Å": 2.68, "nearest_O's_metals": "In at 2.06 Å (5 O), In at 2.16 Å (6 O), In at 2.43 Å (7 O)", "Bader_charge_e": 0.56}], "trapped_electrons": {"of_the_highest_filled_level": "In with 4 O has 32% (and gains 0.87 e)"}}, "end_over_the_start_eV": {"r²SCAN": 0.23, "HSE06": 0.37, "DD-PBE0": 0.37, "HISS": 0.82, "HSE06, relaxed": 0.33}, "barrier_eV": {"r²SCAN": 1.21, "HSE06": 1.41, "DD-PBE0": 1.41, "HISS": 1.8, "HSE06, relaxed": 1.39}, "barrier's_range_across_methods": {"eV": 0.59, "percent_of_their_mean": 41}, "zero-point_change_eV": -0.1, "rates": {"100 °C": {"prefactor_THz": 4300.0, "log10_of_the_rate_per_second": {"r²SCAN": -0.7, "HSE06": -3.5, "DD-PBE0": -3.4, "HISS": -8.7, "HSE06, relaxed": -3.2}, "range_in_decades": 8.0, "H's_rate_over_D's": 3.5}, "250 °C": {"prefactor_THz": 1300.0, "log10_of_the_rate_per_second": {"r²SCAN": 3.5, "HSE06": 1.5, "DD-PBE0": 1.6, "HISS": -2.2, "HSE06, relaxed": 1.7}, "range_in_decades": 5.7, "H's_rate_over_D's": 2.1}, "400 °C": {"prefactor_THz": 830.0, "log10_of_the_rate_per_second": {"r²SCAN": 5.9, "HSE06": 4.3, "DD-PBE0": 4.4, "HISS": 1.4, "HSE06, relaxed": 4.5}, "range_in_decades": 4.4, "H's_rate_over_D's": 1.8}}, "notes": ["At the end, in r²SCAN, the highest filled level lies over the conduction edge or within 0.3 eV of it, so in a larger cell the band may take its electrons."]}, {"hop": "H moves among the metals", "saddles_on_the_way": 1, "H_moves_Å": [4.0], "film's_change": {"furthest_move": "O by 0.90 Å", "move_over_0.5_Å": "3 O and 1 In", "bonds_broken": "2 In–O", "bonds_made": "2 In–O"}, "saddle": {"its_unstable_mode_moves_most": "H", "hydrogen": [{"nearest_O_Å": 2.505, "its_metals": "In at 2.15 Å (5 O), In at 2.21 Å (5 O)", "Bader_charge_e": -0.47}], "atoms_within_3.5_Å_of_the_moving_H_xyz": "H 0.00 0.00 0.00; In 1.20 1.79 0.12; In -2.04 -0.78 -0.36; O -0.85 2.30 0.54; O -1.24 -2.41 0.68; O -2.11 0.82 -1.82; O 0.58 2.14 -1.89; O -0.99 0.03 2.88; O 1.73 -2.45 -0.79; O 1.41 -1.42 2.44; O 1.56 -0.61 -2.73; O 2.84 1.21 -1.10; O -3.02 0.63 1.13; In -0.59 -2.09 2.56; Ta -1.89 1.86 2.15; In 1.05 0.57 3.21; In -0.14 -3.31 -0.89; O 2.12 1.85 2.00", "imaginary_wavenumber_cm⁻¹": 327}, "end": {"hydrogen_is": "H on metal", "hydrogen": [{"nearest_O_Å": 2.444, "its_metals": "In at 1.81 Å (5 O), In at 2.08 Å (6 O)", "Bader_charge_e": -0.43}]}, "end_over_the_start_eV": {"r²SCAN": 0.27, "HSE06": 0.31, "DD-PBE0": 0.32, "HISS": 0.35, "HSE06, relaxed": 0.33}, "barrier_eV": {"r²SCAN": 1.32, "HSE06": 1.36, "DD-PBE0": 1.37, "HISS": 1.47, "HSE06, relaxed": 1.35}, "barrier's_range_across_methods": {"eV": 0.15, "percent_of_their_mean": 11}, "zero-point_change_eV": -0.07, "rates": {"100 °C": {"prefactor_THz": 120.0, "log10_of_the_rate_per_second": {"r²SCAN": -3.7, "HSE06": -4.3, "DD-PBE0": -4.4, "HISS": -5.8, "HSE06, relaxed": -4.1}, "range_in_decades": 2.0, "H's_rate_over_D's": 2.0}, "250 °C": {"prefactor_THz": 75.0, "log10_of_the_rate_per_second": {"r²SCAN": 1.2, "HSE06": 0.8, "DD-PBE0": 0.7, "HISS": -0.3, "HSE06, relaxed": 0.9}, "range_in_decades": 1.4, "H's_rate_over_D's": 1.6}, "400 °C": {"prefactor_THz": 58.0, "log10_of_the_rate_per_second": {"r²SCAN": 3.9, "HSE06": 3.6, "DD-PBE0": 3.5, "HISS": 2.8, "HSE06, relaxed": 3.7}, "range_in_decades": 1.1, "H's_rate_over_D's": 1.5}}}]}], "note_on_the_runs": "A run of rough relaxations has up to four, with the time of all and the steps of the longest.", "run_times": ["rough r²SCAN relaxations of a search, in our DFT code, 21 runs (161 atoms): 213 to 1,402 s each on 4 vCPUs (AMD EPYC, Intel Xeon).", "rough r²SCAN bands, with their saddles and descents, in our DFT code, 101 runs (161 atoms): 327 to 9,175 s each on 4 vCPUs (AMD EPYC, AMD EPYC 9755, Intel Xeon).", "r²SCAN saddle search and single point, in our DFT code, 6 runs (161 atoms): 279 to 463 s each on 8 vCPUs (AMD EPYC).", "single points in HSE06, DD-PBE0, HISS, with the search for lower states, in our DFT code, 10 runs (161 atoms): 47 to 56 s each on one H100.", "HSE06 saddle search and single point, in our DFT code, 5 runs (161 atoms): 33 to 67 s each on one H100.", "r²SCAN relaxation and single point, in our DFT code, 5 runs (161 atoms): 228 to 645 s each on 8 vCPUs (AMD EPYC, Intel Xeon).", "HSE06 relaxation and single point, in our DFT code, 5 runs (161 atoms): 26 to 31 s each on one H100.", "the whole cell's rough r²SCAN force constants, by finite differences, in our DFT code, 8 runs (161 atoms): 205 to 268 s each on one H100.", "single points in r²SCAN, HSE06, DD-PBE0, HISS, with the search for lower states, in our DFT code, 2 runs (161 atoms): 50 to 52 s each on one H100."]}